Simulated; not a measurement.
{"formula": "CaTiSiO5", "space_group": "C2/c", "property": "dielectric response", "method": {"name": "r²SCAN perturbation theory, at 0 K", "program": "dft", "known_error": "In our tests against measurements, in r²SCAN, electronic permittivities under 5, in transition metals' compounds, were typically 10% off (4 crystals), and static ones over 40 were from 6 to 130% too high, the largest worst (8, mostly measured at room temperature)."}, "notes": ["The indices and the reflectance, at normal incidence, hold well below the gap and above the vibrations, and the polarisability is by Clausius and Mossotti's relation. A single permittivity is a mean over directions, and the single index and the reflectance follow from the mean electronic permittivity. The principal indices are listed lowest first, and the birefringence is their spread.", "Tensors have x along a and y in the plane of a and b, and a Born tensor is that of the atom at its site's listed position, with a row for each direction of the field. An element's sites are numbered in the structure's order.", "The listed frequencies are harmonic, at Γ and transverse, with each degenerate set given once. Stability away from Γ wasn't calculated.", "The remaining notes are on the crystal's structure and ground state.", "A measured crystal that otherwise matches it is reported with a distortion to a lower symmetry, which the calculated one lacks.", "In a wide-gap oxide of Ti, V, Nb, Ta, Mo or W, the gap in r²SCAN is typically 0 to 15% below the measured edge of absorption, by our tests."], "values": {"static_permittivity": 74.4, "electronic_permittivity": 4.11, "ionic_permittivity": 70.3, "refractive_index": 2.03, "principal_refractive_indices": [1.952, 1.959, 2.165], "birefringence": 0.213, "reflectance_below_the_gap": 0.115, "electronic_polarisability_Å3_per_formula_unit": 11.2, "static_permittivity_tensor": [[53.2, 0, -69.4], [0, 13.4, 0], [-69.4, 0, 157]], "electronic_permittivity_tensor": [[3.91, 0, -0.28], [0, 3.84, 0], [-0.28, 0, 4.59]], "born_charges_e": [{"site": "Ca", "mean": 2.46, "tensor": [[2.48, 0, 0.13], [0, 2.72, 0], [0.19, 0, 2.2]]}, {"site": "Ti", "mean": 6.09, "tensor": [[5.59, -0.15, -1.39], [0.41, 4.76, 0.11], [-0.82, 1.29, 7.93]]}, {"site": "Si", "mean": 3.66, "tensor": [[3.42, 0, 0.84], [0, 4.07, 0], [-0.25, 0, 3.49]]}, {"site": "O1", "mean": -3.17, "tensor": [[-1.98, 0, 2.01], [0, -1.88, 0], [1.97, 0, -5.66]]}, {"site": "O2", "mean": -2.2, "tensor": [[-1.84, 0.24, 0.13], [0.16, -2.74, -0.73], [0.19, -0.72, -2.01]]}, {"site": "O3", "mean": -2.33, "tensor": [[-2.92, -0.65, -0.92], [-0.73, -2.09, -0.38], [-0.74, -0.43, -1.97]]}], "infrared_active_frequencies_cm-1": [82, 94, 167, 182, 221, 249, 263, 296, 306, 307, 327, 330, 357, 402, 459, 462, 490, 539, 553, 597, 845, 861, 882, 896], "permittivity_that_each_adds": [53.9, 3.58, 0.06, 2.71, 1.67, 0.4, 0.06, 0.69, 1.09, 1.98, 0.14, 1.22, 0.15, 0.25, 0.02, 1.53, 0.0, 0.0, 0.05, 0.07, 0.32, 0.19, 0.17, 0.1], "other_optical_frequencies_cm-1": [81, 145, 177, 199, 226, 291, 303, 318, 336, 356, 378, 425, 489, 536, 559, 570, 758, 865, 878, 916, 989], "highest_polar_longitudinal_frequency_cm-1": 1009}, "measured": ["Measured: refractive index 1.9 (sphene (titanite), at 589 nm, least principal value).", "Measured: refractive index 1.93 (titanite, at 589 nm, middle principal value).", "Measured: refractive index 2.034 (sphene (titanite), at 589 nm, greatest principal value).", "Measured on CaTiSiO5 (sphene): size of the birefringence 0.12 (at 589 nm).", "Measured on CaTiSiO5 (titanite (sphene), P21/c): size of the birefringence 0.13 (single crystal).", "Measured on CaTiSiO5 (sphene (titanite), P21/c): size of the birefringence 0.12 (single crystal, at 589 nm).", "Measured on CaTiSiO5 (titanite, P21/c): static permittivity 45."], "structure": {"cell": {"a": 6.574, "b": 8.698, "c": 7.038, "beta": 113.81}, "sites": [["Ca", "4e", 0, 0.3296, 0.25], ["Ti", "4a", 0, 0, 0], ["Si", "4e", 0, 0.681, 0.25], ["O", "4e", 0, 0.0702, 0.25], ["O", "8f", 0.1013, 0.2125, 0.6169], ["O", "8f", 0.1853, 0.4352, 0.9102]], "relaxed_in": "r²SCAN", "starting_structure": "a measured one from the Crystallography Open Database"}, "ground_state": {"method": "r²SCAN", "program": "dft", "energy_above_hull_meV_per_atom": 0, "magnetic_order": "none"}, "notes_on_the_results": {"notes": ["Of the 70.3 that the ions add to the mean permittivity, 53.9 comes from the vibration at 82 cm⁻¹ (kinetic energy 54% Ti, 28% O and 12% Ca). The polar vibrations' mean frequency, weighted by what each adds and taken over inverse squares, is 91 cm⁻¹.", "The lowest optical vibration's kinetic energy is 73% Ca and 26% O, and the highest one's 71% O and 28% Si.", "The structure's symmetry forbids piezoelectricity.", "The remaining notes are on the crystal's structure and ground state.", "The crystal's relaxation began in space group P2_1/c with 32 atoms in the primitive cell, and ended within 0.03 Å of the higher symmetry of space group C2/c."]}, "run_times": {"this_property": ["r²SCAN DFPT Γ-point phonons, permittivity and Born charges with their ground state (16 atoms, 48 k-points, further k-points of its own for the field's response): 26 s on 16 vCPUs (AMD EPYC).", "r²SCAN DFPT Γ-point phonons with their ground state (16 atoms, 245 k-points): 63 s on 16 vCPUs (AMD EPYC).", "Together these used 24 vCPU-minutes."]}}